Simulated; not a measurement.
{"material": "P-6m2 WN(0001) on P4/mmm PdHg(110)", "family": "joints between two conductors", "design": {"substrate": "PdHg", "film": "WN", "fit": 1}, "method": "One abrupt interface between two stoichiometric slabs in vacuum, at 0 K, with the film strained to the substrate. Indices are on the axes of each space group's standard setting. Each crystal was relaxed beforehand in r²SCAN+rVV10 in VASP. The learned potential PET-MAD ranked its faces and endings, and with D3 chose the arrangement, and but for magnetic metals and some other magnets set the film's thinning and inner displacements and each slab's far face, which DFT holds as they are. r²SCAN+rVV10 in our DFT code (PAW, 480 eV, dipole correction) relaxed up to 6 Å on each side of the interface, and the same atoms of each slab alone, for up to three pairs of endings. The values are those of the pair with the highest work of separation less the cost of its two cuts, which is the potential's less what the bare slabs gain in DFT.", "check_against_measurements": {"summary": "The works were compared with published values for 30 pairs. The 6 pairs of solid elements, whose values rest on estimated surface energies, were 0.27 J/m² off (root mean square), but the 24 of a metal on a carbide, nitride or boride, mostly measured as liquid drops and then raised by 28% (the median by which the solid metals' calculated surface energies exceed their liquids' measured surface tensions), were 1.3 J/m² too high on average, and their differences hardly beat predicting none (1.15 against 1.26 J/m²). The work functions of 41 faces, nearly all of elements, were 0.31 eV off, and 0.11 eV too low on average. Works between other compounds, and the distance, are unchecked. About a fifth of the library was added after this comparison: most of its magnets, ordered alloys and semimetals, every crystal of over 24 atoms, and those with Pr, Nd or a noble gas.", "properties": {"work of separation": {"bar": "missed, with an error in a change of 1.18 J/m², against a bar of 0.45 and 1.44 for predicting no change", "least_change_taken_as_resolved": "1.45 J/m²"}, "contact potential": {"bar": "missed, with an error in a change of 0.41 eV, against a bar of 0.30 and 0.82 for predicting no change", "least_change_taken_as_resolved": "0.45 eV"}}}, "warnings": ["Nothing tests how far the two crystals would react in time, or whether this interface could be grown. Other faces, endings or oxygen contents can give very different values."], "substrate": {"formula": "PdHg", "space_group": "P4/mmm", "lattice_lengths_A": [3.03, 3.03, 3.791], "face": "(110)", "cells_in_the_ending": 1, "outer_planes_before_relaxing": "PdHg, PdHg at 2.1 Å", "on_the_relaxed_bare_face": "each element's outermost atom lies at a depth of 0.0 Å for Hg and 0.4 Å for Pd", "bare_work_function_eV": 4.49}, "film": {"formula": "WN", "space_group": "P-6m2", "lattice_lengths_A": [2.845, 2.845, 2.888], "face": "(0001)", "cells_in_the_ending": 1, "outer_planes_before_relaxing": "W, N at 1.4 Å, W at 2.9 Å", "on_the_relaxed_bare_face": "each element's outermost atom lies at a depth of 0.0 Å for W and 1.4 Å for N", "note": "The lattice lengths are the unstrained crystal's, and the bare levels the strained film's.", "bare_work_function_eV": 5.23}, "fit": "9 cells of WN(0001) on 4 of PdHg(110), with [11-20] along [1-10], in 65.0 Å² and 120 atoms; the film is strained by +2.6% and +0.4% in the plane and −0.9% along its normal", "values": {"work_of_separation_J_per_m2": 3.4, "shortest_distance_across_A": 2.59, "contact_potential_eV": 0.73}, "standard_errors": {}, "definitions": {"work_of_separation_J_per_m2": "The energy to part the interface into two relaxed slabs, with the film still strained.", "shortest_distance_across_A": "The shortest distance between an atom of the substrate and one of the film.", "contact_potential_eV": "The film's work function less the substrate's, on the bare faces that join."}, "search": ["the learned potential PET-MAD, with D3's dispersion, relaxed 32 placings of 2 pairs of endings, and has a work of separation of 3.09 J/m² for this one", "PdHg ends, before relaxing and in one cell of its face, in PdHg, PdHg at 2.1 Å", "WN ends, before relaxing and in one cell of its face, in W, N at 1.4 Å, W at 2.9 Å", "PdHg's (110) is (100) on the fcc-like axes that are often used for it"], "other_endings": ["in the same DFT with WN ending in N, W at 1.4 Å, N at 2.9 Å, which ranks 1.67 J/m² behind: contact potential +2.54 eV and work of separation 1.73 J/m², with a bare work function of 7.03 eV for WN and N–Pd nearest across (its joined cell's furthest atom, of N, moved 0.30 Å)"], "bonding": "shortest distance across 2.59 Å (W–Pd, the film's atom first); contacts within 1.17 times their covalent radii and 0.7 Å of both atoms' shortest: W–Pd 15.4 per nm² at 2.59–3.21 Å, W–Hg 18.5 per nm² at 2.69–3.29 Å", "structure": {"cell_A": [[0.0, 8.57, 0.0], [-7.581, -4.285, 0.0], [0.0, 0.0, 36.0]], "symbols": "Pd Hg Pd Hg Pd Hg Pd Hg Pd Hg Pd Hg Pd Hg Pd Hg Pd Hg Pd Hg Pd Hg Pd Hg Pd Hg Pd Hg Pd Hg Pd Hg Pd Hg Pd Hg Pd Hg Pd Hg Pd Hg Pd Hg Pd Hg Pd Hg N W N W N W N W N W N W N W N W N W N W N W N W N W N W N W N W N W N W N W N W N W N W N W N W N W N W N W N W N W N W N W N W N W N W N W N W", "substrate_atoms": 48, "positions_from_the_learned_potential_A": [[-3.8, 2.14, 6.88], [-1.9, -0.0, 6.53], [-3.8, 0.0, 8.86], [-1.9, 2.14, 8.88], [-3.79, 2.14, 10.99], [-1.9, -0.0, 10.99], [-3.8, 0.01, 13.12], [-1.88, 2.14, 13.13], [-3.79, 2.15, 15.18], [-1.89, 0.02, 15.28], [-3.75, 0.29, 17.47], [-1.77, 2.16, 17.38], [-3.8, -2.14, 6.88], [-1.9, 4.28, 6.53], [-3.8, 4.29, 8.86], [-1.9, 6.43, 8.88], [-3.79, -2.14, 10.99], [-1.9, 4.28, 10.99], [-3.8, 4.28, 13.11], [-1.87, 6.43, 13.1], [-3.8, -2.14, 15.1], [-1.89, 4.28, 15.28], [-3.77, 4.02, 17.48], [-2.19, 6.42, 17.33], [-0.01, 2.14, 6.88], [-5.69, 4.28, 6.53], [-0.0, 0.0, 8.86], [-5.69, -2.14, 8.88], [-0.0, 2.14, 10.99], [-5.69, 4.28, 10.99], [-7.58, 4.29, 13.15], [-5.71, -2.14, 13.1], [-7.52, -2.14, 15.28], [-5.69, 4.28, 15.32], [-0.09, 8.49, 17.58], [-5.38, -2.13, 17.36], [-0.01, 6.43, 6.88], [-5.69, -0.0, 6.53], [-0.0, 4.29, 8.86], [-5.69, 2.14, 8.88], [-0.0, 6.43, 10.99], [-5.69, -0.0, 10.99], [-7.58, 0.0, 13.15], [-5.7, 2.14, 13.13], [-0.04, 6.43, 15.27], [-5.69, 0.01, 15.31], [-0.05, 4.35, 17.57], [-5.77, 2.15, 17.39], [-0.42, 7.89, 29.47], [-1.28, 6.46, 28.37], [-0.47, 7.88, 26.82], [-1.33, 6.45, 25.47], [-0.47, 7.88, 24.07], [-1.28, 6.46, 22.63], [-0.43, 7.88, 21.27], [-1.14, 6.45, 19.82], [-0.42, 2.17, 29.47], [-1.28, 0.74, 28.37], [-0.47, 2.17, 26.82], [-1.33, 0.74, 25.47], [-0.48, 2.17, 24.06], [-1.32, 0.73, 22.62], [-0.5, 2.17, 21.27], [-1.35, 0.74, 19.83], [-0.42, 5.03, 29.47], [-1.28, 3.6, 28.37], [-0.47, 5.02, 26.82], [-1.33, 3.6, 25.47], [-0.47, 5.03, 24.07], [-1.32, 3.61, 22.63], [-0.43, 5.02, 21.27], [-1.35, 3.6, 19.83], [-5.47, 5.03, 29.47], [-6.34, 3.6, 28.37], [-5.52, 5.02, 26.82], [-6.38, 3.6, 25.47], [-5.52, 5.02, 24.07], [-6.34, 3.6, 22.62], [-5.51, 5.04, 21.27], [-6.28, 3.64, 19.81], [-5.47, -0.68, 29.47], [-6.34, -2.11, 28.37], [-5.52, -0.69, 26.82], [-6.38, -2.12, 25.47], [-5.52, -0.69, 24.06], [-6.37, -2.11, 22.63], [-5.51, -0.7, 21.27], [-6.47, -2.11, 19.84], [-5.47, 2.17, 29.47], [-6.34, 0.74, 28.37], [-5.52, 2.17, 26.82], [-6.38, 0.74, 25.47], [-5.52, 2.17, 24.06], [-6.34, 0.74, 22.62], [-5.47, 2.17, 21.24], [-6.29, 0.7, 19.82], [-2.94, 6.46, 29.47], [-3.81, 5.03, 28.37], [-3.0, 6.45, 26.82], [-3.85, 5.02, 25.47], [-2.99, 6.45, 24.07], [-3.82, 5.03, 22.63], [-2.94, 6.45, 21.28], [-3.85, 5.11, 19.82], [-2.94, 0.75, 29.47], [-3.81, -0.68, 28.37], [-3.0, 0.74, 26.82], [-3.85, -0.69, 25.47], [-3.0, 0.74, 24.06], [-3.82, -0.69, 22.63], [-2.99, 0.73, 21.24], [-3.85, -0.78, 19.83], [-2.94, 3.6, 29.47], [-3.81, 2.17, 28.37], [-3.0, 3.6, 26.82], [-3.85, 2.17, 25.47], [-3.0, 3.6, 24.06], [-3.82, 2.17, 22.61], [-2.99, 3.61, 21.24], [-3.84, 2.16, 19.75]], "relaxed_positions_A": [[-3.8, 2.14, 6.88], [-1.9, -0.0, 6.53], [-3.8, 0.0, 8.86], [-1.9, 2.14, 8.88], [-3.79, 2.14, 10.99], [-1.9, -0.0, 10.99], [-3.8, 0.0, 13.11], [-1.88, 2.14, 13.12], [-3.79, 2.15, 15.18], [-1.9, 0.02, 15.28], [-3.74, 0.29, 17.47], [-1.71, 2.15, 17.4], [-3.8, -2.14, 6.88], [-1.9, 4.28, 6.53], [-3.8, 4.29, 8.86], [-1.9, 6.43, 8.88], [-3.79, -2.14, 10.99], [-1.9, 4.28, 10.99], [-3.8, 4.28, 13.11], [-1.88, 6.42, 13.11], [-3.82, -2.15, 15.1], [-1.88, 4.26, 15.28], [-3.73, 4.01, 17.47], [-2.24, 6.43, 17.33], [-0.01, 2.14, 6.88], [-5.69, 4.28, 6.53], [-0.0, 0.0, 8.86], [-5.69, -2.14, 8.88], [-0.0, 2.14, 10.99], [-5.69, 4.28, 10.99], [-7.58, 4.28, 13.14], [-5.71, -2.14, 13.1], [-7.53, -2.14, 15.25], [-5.71, 4.26, 15.34], [-0.14, 8.41, 17.58], [-5.45, -2.16, 17.34], [-0.01, 6.43, 6.88], [-5.69, -0.0, 6.53], [-0.0, 4.29, 8.86], [-5.69, 2.14, 8.88], [-0.0, 6.43, 10.99], [-5.69, -0.0, 10.99], [-7.58, 0.0, 13.13], [-5.71, 2.14, 13.14], [-0.04, 6.43, 15.27], [-5.71, 0.02, 15.34], [-0.08, 4.41, 17.58], [-5.74, 2.16, 17.43], [-0.4, 7.89, 29.47], [-1.27, 6.47, 28.36], [-0.46, 7.89, 26.81], [-1.31, 6.46, 25.46], [-0.44, 7.89, 24.06], [-1.27, 6.46, 22.62], [-0.42, 7.88, 21.24], [-1.18, 6.44, 19.8], [-0.4, 2.18, 29.47], [-1.27, 0.75, 28.36], [-0.46, 2.18, 26.81], [-1.31, 0.75, 25.46], [-0.45, 2.18, 24.04], [-1.32, 0.75, 22.61], [-0.49, 2.16, 21.23], [-1.34, 0.73, 19.83], [-0.4, 5.04, 29.47], [-1.27, 3.61, 28.36], [-0.46, 5.03, 26.81], [-1.31, 3.6, 25.46], [-0.45, 5.02, 24.06], [-1.32, 3.61, 22.61], [-0.41, 5.02, 21.24], [-1.35, 3.61, 19.84], [-5.46, 5.04, 29.47], [-6.32, 3.61, 28.36], [-5.51, 5.03, 26.81], [-6.37, 3.6, 25.46], [-5.49, 5.02, 24.04], [-6.32, 3.6, 22.61], [-5.5, 5.05, 21.24], [-6.32, 3.65, 19.83], [-5.46, -0.68, 29.47], [-6.32, -2.1, 28.36], [-5.51, -0.68, 26.81], [-6.37, -2.11, 25.46], [-5.5, -0.68, 24.05], [-6.37, -2.12, 22.63], [-5.51, -0.72, 21.25], [-6.45, -2.1, 19.84], [-5.46, 2.18, 29.47], [-6.32, 0.75, 28.36], [-5.51, 2.18, 26.81], [-6.37, 0.75, 25.46], [-5.5, 2.18, 24.05], [-6.34, 0.76, 22.61], [-5.45, 2.16, 21.2], [-6.31, 0.69, 19.84], [-2.93, 6.47, 29.47], [-3.8, 5.04, 28.36], [-2.98, 6.46, 26.81], [-3.84, 5.03, 25.46], [-2.96, 6.46, 24.05], [-3.8, 5.04, 22.62], [-2.91, 6.44, 21.24], [-3.88, 5.1, 19.82], [-2.93, 0.75, 29.47], [-3.8, -0.68, 28.36], [-2.98, 0.75, 26.81], [-3.84, -0.68, 25.46], [-2.97, 0.74, 24.05], [-3.81, -0.69, 22.62], [-3.0, 0.72, 21.24], [-3.87, -0.76, 19.83], [-2.93, 3.61, 29.47], [-3.8, 2.18, 28.36], [-2.98, 3.6, 26.81], [-3.84, 2.18, 25.46], [-2.97, 3.61, 24.05], [-3.82, 2.17, 22.61], [-3.01, 3.6, 21.24], [-3.83, 2.17, 19.74]], "largest_force_eV_per_A": 0.067}, "run_times": ["structure search with the learned potential PET-MAD and D3 (120 atoms): 122 s on 16 vCPUs (Intel Xeon).", "r²SCAN+rVV10 relaxation of a slab in our DFT code, 5 runs (48 to 120 atoms): 58 to 147 s each on 16 vCPUs (AMD EPYC).", "r²SCAN+rVV10 single point of a slab in our DFT code, 5 runs (48 to 120 atoms): 40 to 253 s each on 16 vCPUs (AMD EPYC)."]}